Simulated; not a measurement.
{"material": "amorphous Sb₅₃Se₄₇", "family": "infrared chalcogenide glasses", "design": {"base": "Sb", "second": "Se", "second_percent": 47, "third": null, "third_percent": 0, "fourth": null, "fourth_percent": 0}, "nominal_atomic_percent": {"Sb": 53.0, "Se": 47.0}, "method": "One cell of this glass, which learned potentials quenched from the melt and DFT then relaxed. One cell's values scatter about the glass's. The melts were cooled under a load, which was chosen to bring six trial glasses near their measured densities. So fast a quench leaves more disorder than a real glass has, and the composition may really crystallise or unmix. The cells were relaxed in r²SCAN+rVV10 at one k-point, without spin, first by VASP and then more tightly by our DFT code, which moved this cell's atoms by up to 0.33 Å. The density, the neighbours, the spectrum and HSE06's levels are our DFT code's, of the cells as it left them. The moduli, the formation energy and any dielectric constant are VASP's, of the cells as VASP had left them. A cell counts as relaxed if no force is over 0.15 eV/Å. A learned potential proposes how the ions follow a strain or a field, and directions in which it slides are pinned. That can leave one cell's modulus a fifth too high. The moduli are Voigt's averages, an upper bound. Neighbours are counted within 0.4 Å of the sum of their covalent radii but not across four-membered rings, and their means are over the atoms. The mean bond length averages each kind of bond's median. The formation energy is from the elements' crystals and molecules, whose runs had their own cutoff and k-meshes, with no correction. The electrons' responses are plain r²SCAN's. The spectrum is our DFT code's, of independent electrons on a 2×2×2 mesh, with the empty bands raised by HSE06's shift. Tauc's line is fitted where α is 100,000 to 400,000 per cm. The index is at 1550 nm, from that spectrum alone. The index leaves out the defects' absorption, below the Tauc gap or under 0.25 eV in r²SCAN. From that cut up to the foot of the range of Tauc's fit, or to 0.2 eV above the cut if that is higher, ε₂ is capped by a curve of Tauc's form, (1 − cut/E)², which is scaled to meet the spectrum there, so that ε₂ falls to zero with no step. That shape is a choice. The cut, and the share of ε₂ that the cap keeps, are the whole glass's. A nearly gapless cell's index can be a fifth from the others'. In plain r²SCAN this cell's gap is 0.45 eV at Γ, but 0.10 eV on the spectrum's mesh, so a gap at Γ overstates its band gap.", "check_against_measurements": {"summary": "Against measurements on chalcogenide films and glasses, this method's mean error, and its root-mean-square error in a change, were: density 3% low and 4% (32 cases, and 1 with no value); Young's modulus 14% low and 20% (32 cases); index 7% high and 11% (18 cases); dielectric constant κ 4% high and 24% (8 cases, and 2 with no value); Tauc gap 22% low and 29% (27 cases). Over amorphous materials of all sorts, they were 1% high and 2% for 50 bond lengths, and 1% high and 13% for 53 coordination numbers. Between like materials the Tauc gap did no better than predicting no change. There were too few cases to judge dielectric constant κ. No formation energy or thermal conductivity was compared. The check didn't have the cap on the spectrum, or our DFT code's relaxation, spectra and levels, so the errors with those are untested.", "properties": {"density": {"bar": "met", "least_change_taken_as_resolved": "10%"}, "Young's modulus": {"bar": "missed, with an error in a change of 20%, against a bar of 13% and 44% for predicting no change", "least_change_taken_as_resolved": "22%"}, "refractive index": {"bar": "missed, with an error in a change of 11%, against a bar of 3.5% and 22% for predicting no change", "least_change_taken_as_resolved": "13%"}, "mean bond length": {"bar": "missed, with an error in a change of 2.7% among films, against a bar of 2% and 22% for predicting no change", "least_change_taken_as_resolved": "4%"}, "mean coordination number": {"bar": "missed, with an error in a change of 13% (15% among films), against a bar of 10% and 69% for predicting no change", "least_change_taken_as_resolved": "17%"}}, "failed": {"Tauc gap, between like materials": "an error in a change of 29%, against a bar of 9% and 24% for predicting no change"}}, "atoms_in_the_cell": {"Sb": 52, "Se": 46}, "density_g_per_cm3": 5.508, "youngs_modulus_gpa": null, "mean_coordination": 2.653, "mean_bond_length_angstrom": 2.71, "formation_energy_ev_per_atom": -0.11, "refractive_index": 4.135, "tauc_gap_ev": 0.729, "bulk_modulus_gpa": null, "shear_modulus_gpa": null, "hse06_gap_between_levels_at_gamma_ev": 0.585, "failures": ["It gave no response to a field. As VASP had left it, its gap in r²SCAN is under 0.25 eV, which is too narrow for a finite field."], "structure_from_the_learned_potential": {"cubic_cell_side_angstrom": 14.173, "positions_angstrom": {"Sb": [[5.773, 11.009, 10.593], [2.688, 12.667, 2.556], [10.121, 2.283, 5.346], [4.083, 8.482, 7.077], [8.789, 3.218, 1.714], [0.205, 2.396, 8.235], [13.835, 3.199, 13.932], [13.988, 6.106, 0.021], [13.023, 5.654, 5.864], [9.209, 5.553, 7.723], [3.675, 8.967, 11.224], [3.91, 3.408, 10.452], [0.209, 3.627, 4.275], [13.055, 12.172, 12.829], [8.049, 14.035, 2.896], [2.653, 12.114, 13.811], [6.466, 1.501, 10.129], [4.059, 0.862, 3.875], [9.965, 7.201, 11.197], [0.137, 13.97, 2.431], [6.877, 5.245, 0.892], [11.919, 13.74, 7.391], [7.332, 2.855, 12.595], [0.704, 9.942, 14.072], [4.67, 8.045, 13.786], [5.108, 13.433, 7.912], [1.381, 6.129, 2.47], [12.903, 8.005, 8.233], [3.867, 3.124, 0.372], [1.858, 5.479, 10.542], [10.173, 1.181, 9.16], [7.795, 7.262, 2.712], [10.034, 8.067, 4.522], [5.528, 10.941, 2.538], [1.741, 10.277, 3.974], [11.631, 3.817, 10.743], [0.808, 8.617, 11.529], [9.143, 8.644, 0.579], [8.384, 11.195, 2.497], [9.473, 0.25, 13.136], [2.6, 8.581, 1.569], [4.834, 14.091, 11.975], [11.285, 11.712, 0.951], [12.139, 9.889, 6.131], [2.778, 13.577, 6.204], [13.291, 10.388, 9.989], [9.374, 10.932, 11.317], [6.063, 5.637, 5.307], [3.198, 3.451, 6.129], [8.379, 12.669, 6.461], [11.159, 4.922, 1.769], [1.224, 11.331, 8.21]], "Se": [[0.03, 3.145, 11.236], [13.143, 11.625, 2.745], [11.274, 3.264, 13.593], [14.096, 1.496, 5.722], [7.25, 7.228, 6.984], [7.549, 9.059, 11.278], [11.921, 3.594, 7.981], [10.072, 13.801, 4.597], [1.419, 4.847, 7.542], [14.022, 7.458, 4.15], [2.977, 1.518, 7.913], [6.354, 13.534, 4.886], [5.505, 3.883, 7.159], [8.325, 12.095, 13.455], [2.811, 1.599, 11.979], [3.884, 10.6, 5.379], [2.221, 2.024, 2.195], [9.496, 6.269, 13.67], [10.769, 11.406, 7.882], [8.253, 13.737, 10.099], [3.59, 6.595, 5.332], [4.2, 6.879, 9.855], [12.424, 6.264, 11.043], [5.42, 4.62, 12.276], [11.217, 8.509, 2.214], [1.627, 8.702, 7.813], [11.469, 13.847, 11.593], [3.539, 12.825, 9.948], [8.694, 4.941, 10.192], [8.475, 1.963, 7.314], [10.216, 7.978, 8.216], [4.845, 4.542, 2.383], [5.514, 8.384, 3.055], [5.164, 10.664, 14.074], [2.289, 5.715, 13.246], [5.981, 1.398, 0.23], [14.104, 11.647, 5.94], [8.271, 10.467, 5.046], [10.789, 0.085, 1.227], [12.529, 2.794, 2.671], [13.827, 13.862, 9.087], [11.225, 9.49, 12.448], [6.162, 10.938, 8.011], [7.933, 3.009, 4.165], [10.676, 5.424, 4.565], [0.429, 13.988, 13.964]]}}, "structure_relaxed_by_dft": {"cubic_cell_side_angstrom": 14.428, "positions_angstrom": {"Sb": [[5.849, 11.266, 10.868], [2.687, 12.732, 2.448], [10.348, 2.041, 5.519], [4.017, 8.742, 7.157], [9.017, 3.228, 1.748], [0.29, 2.393, 8.364], [14.272, 3.288, 13.887], [14.408, 6.263, 14.276], [13.475, 5.627, 5.834], [9.332, 6.062, 7.859], [3.241, 9.716, 11.5], [4.081, 3.742, 10.688], [0.197, 3.487, 4.276], [13.214, 12.35, 13.119], [8.242, 13.991, 2.994], [2.703, 12.146, 13.719], [6.526, 1.641, 10.374], [4.1, 0.51, 3.82], [9.996, 7.237, 11.44], [0.168, 14.152, 2.319], [7.177, 5.428, 1.454], [12.035, 14.199, 7.759], [7.399, 3.045, 12.787], [0.616, 10.159, 14.315], [4.395, 8.342, 13.778], [5.21, 13.709, 8.123], [1.57, 6.16, 2.285], [12.771, 8.383, 8.272], [4.208, 3.379, 0.791], [2.089, 5.92, 10.652], [10.186, 1.265, 9.471], [8.166, 7.591, 3.141], [10.922, 7.952, 4.07], [5.563, 10.979, 2.499], [1.678, 10.495, 4.024], [11.893, 3.928, 10.791], [0.533, 8.684, 11.807], [9.342, 8.504, 0.583], [8.515, 11.059, 2.801], [9.582, 0.184, 13.42], [2.655, 8.768, 1.639], [4.762, 0.158, 12.135], [11.414, 11.856, 0.965], [12.119, 10.447, 6.271], [2.897, 13.874, 6.369], [13.453, 10.523, 10.121], [9.454, 11.109, 11.53], [6.318, 5.844, 5.747], [3.309, 3.546, 6.216], [8.432, 12.75, 6.591], [11.552, 4.629, 1.721], [1.257, 11.165, 8.374]], "Se": [[0.088, 3.432, 11.295], [13.323, 11.919, 2.742], [11.709, 3.144, 13.865], [0.042, 1.455, 5.848], [7.04, 7.274, 7.802], [7.549, 9.319, 11.449], [12.271, 3.609, 8.154], [10.232, 13.833, 4.733], [1.608, 4.876, 7.663], [14.427, 7.335, 4.038], [3.129, 1.579, 7.962], [6.505, 13.696, 4.962], [5.619, 3.848, 7.277], [8.525, 12.231, 13.732], [2.979, 2.054, 12.364], [3.858, 10.763, 5.37], [2.484, 1.965, 2.145], [9.57, 6.171, 13.85], [10.888, 11.862, 8.168], [8.278, 14.101, 10.427], [3.889, 6.754, 5.466], [4.155, 7.513, 10.197], [12.47, 6.442, 11.144], [5.704, 4.956, 12.332], [11.737, 8.394, 1.632], [1.475, 8.675, 7.599], [11.562, 14.078, 11.887], [3.528, 13.33, 10.116], [9.093, 4.926, 10.188], [8.632, 1.919, 7.452], [10.16, 8.484, 8.522], [5.329, 4.338, 2.993], [5.31, 8.463, 2.589], [5.123, 10.97, 14.215], [2.456, 5.992, 13.361], [6.155, 1.647, 0.284], [14.292, 11.891, 6.252], [8.42, 10.469, 5.348], [10.902, 14.389, 1.275], [12.617, 2.541, 2.934], [13.978, 14.217, 9.367], [11.285, 9.6, 12.594], [6.086, 11.18, 8.264], [8.285, 2.883, 4.217], [11.121, 5.417, 4.589], [0.259, 14.252, 14.124]]}}, "structure_as_vasp_had_left_it": {"cubic_cell_side_angstrom": 14.42, "positions_angstrom": {"Sb": [[5.843, 11.313, 10.839], [2.602, 12.616, 2.504], [10.389, 2.111, 5.461], [4.128, 8.674, 7.156], [9.009, 3.283, 1.631], [0.221, 2.423, 8.323], [14.263, 3.207, 13.851], [0.033, 6.146, 14.257], [13.404, 5.682, 5.742], [9.458, 6.042, 7.86], [3.287, 9.689, 11.5], [4.009, 3.623, 10.616], [0.211, 3.512, 4.268], [13.086, 12.286, 13.149], [8.228, 14.076, 3.101], [2.684, 12.167, 13.779], [6.519, 1.582, 10.344], [4.082, 0.445, 3.71], [9.959, 7.272, 11.465], [0.113, 14.09, 2.36], [6.968, 5.322, 1.374], [12.006, 14.17, 7.718], [7.395, 3.002, 12.745], [0.616, 10.108, 14.333], [4.469, 8.352, 13.826], [5.108, 13.77, 8.101], [1.651, 6.083, 2.251], [12.855, 8.345, 8.312], [4.234, 3.329, 0.775], [2.11, 5.903, 10.624], [10.181, 1.345, 9.385], [8.033, 7.427, 3.137], [10.949, 8.144, 4.191], [5.578, 10.992, 2.526], [1.64, 10.386, 4.184], [11.868, 3.948, 10.81], [0.596, 8.603, 11.854], [9.139, 8.5, 0.649], [8.513, 11.157, 2.84], [9.62, 0.224, 13.445], [2.57, 8.739, 1.568], [4.746, 0.102, 12.14], [11.304, 11.844, 1.058], [12.16, 10.401, 6.319], [2.817, 13.937, 6.279], [13.557, 10.491, 10.156], [9.444, 11.152, 11.518], [6.43, 5.713, 5.814], [3.321, 3.673, 6.226], [8.386, 12.731, 6.689], [11.519, 4.749, 1.683], [1.4, 11.034, 8.385]], "Se": [[0.101, 3.462, 11.252], [13.261, 11.845, 2.801], [11.682, 3.188, 13.815], [14.338, 1.468, 5.815], [7.209, 7.353, 7.663], [7.54, 9.36, 11.399], [12.237, 3.704, 8.146], [10.252, 13.878, 4.793], [1.525, 4.962, 7.561], [14.353, 7.297, 3.864], [3.057, 1.609, 7.889], [6.519, 13.768, 5.088], [5.509, 3.983, 7.553], [8.504, 12.285, 13.737], [2.974, 2.014, 12.436], [3.893, 10.711, 5.393], [2.456, 1.872, 2.113], [9.444, 6.189, 13.861], [10.95, 11.848, 8.283], [8.324, 14.089, 10.313], [4.059, 6.745, 5.38], [4.213, 7.501, 10.214], [12.441, 6.462, 11.237], [5.695, 4.877, 12.157], [11.556, 8.485, 1.688], [1.565, 8.566, 7.548], [11.589, 14.043, 11.888], [3.452, 13.322, 10.109], [9.09, 4.941, 10.191], [8.649, 2.118, 7.404], [10.251, 8.478, 8.56], [5.292, 4.178, 3.051], [5.574, 8.442, 2.533], [5.142, 10.978, 14.231], [2.506, 5.909, 13.318], [6.171, 1.579, 0.263], [14.412, 11.806, 6.255], [8.458, 10.493, 5.366], [10.897, 0.001, 1.316], [12.635, 2.642, 2.84], [13.97, 14.276, 9.314], [11.241, 9.611, 12.597], [6.085, 11.249, 8.222], [8.296, 2.808, 4.103], [11.024, 5.528, 4.51], [0.249, 14.122, 14.143]]}}, "notes_on_the_results": {"why_null": "Values of youngs_modulus_gpa, bulk_modulus_gpa and shear_modulus_gpa that aren't known to be sound are left out."}, "run_times": ["melt and quench on a learned NEP in LAMMPS, and an anneal on PET-MAD-S 1.6, 6 runs (98 to 102 atoms): 829 to 1,030 s each on 4 vCPUs (AMD EPYC).", "r²SCAN+rVV10 relaxation in our DFT code, 6 runs (98 to 102 atoms): 92 to 357 s each on 8 vCPUs (AMD EPYC, Intel Xeon).", "r²SCAN optical spectrum and HSE06 levels in our DFT code, 6 runs (98 to 102 atoms): 113 to 223 s each on 16 vCPUs (AMD EPYC)."]}